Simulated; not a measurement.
{"formula": "KSb3O4Br2", "space_group": "Amm2", "property": "relaxed structure and formation energy", "method": {"name": "r²SCAN", "program": "our DFT code", "known_error": "On oxides and halides in our tests, it missed measured formation enthalpies by 0.07 eV per atom and volumes by 1% on average. Its competing phases and elements may have used any of our builds. Put on one zero, their energies agreed within 0.13 meV per atom in nine of ten, but about one magnetic run in fifty ended in another state."}, "notes": ["A learned potential took the relaxation's first steps, and DFT finished it. No distortion of lower symmetry was looked for, except any that an order of spins or orbitals brings, so the crystal may be unstable against one.", "The values with spin–orbit coupling rest on a further run, with no atom moved. All the others leave it out. In our tests on six compounds, our DFT code and VASP differed by 0.01 eV per atom on average in the coupling's effect on the formation energy.", "The hull is built from a list of measured and predicted phases of these elements, in the same method. Most of those were relaxed by a learned potential and then loosely by DFT, which in a few left the potential's cell as it was.", "A label such as Sb1 counts that element's sites, in the structure's order.", "The formation energy is relative to bcc K, rhombohedral Sb, O₂ molecules and solid Br₂.", "Our list of phases has no other structure of this formula, so none was compared.", "The gap in r²SCAN is typically 20 to 30% too narrow, by our tests."], "structure": {"cell": {"a": 5.447, "b": 5.443, "c": 13.225}, "sites": [["K", "2a", 0, 0, 0], ["Sb", "2a", 0, 0, 0.284], ["Sb", "2b", 0.5, 0, 0.4389], ["Sb", "2b", 0.5, 0, 0.7815], ["O", "8f", 0.2633, 0.236, 0.3601], ["Br", "2a", 0, 0, 0.6387], ["Br", "2b", 0.5, 0, 0.1234]], "relaxed_in": "r²SCAN", "before_relaxation": {"source": "a calculated one, made by putting other elements into a structure from the Materials Project or the Crystallography Open Database and relaxing it with the learned potential PET-OMat", "space_group": "Amm2", "cell": {"a": 5.494, "b": 5.48, "c": 13.667}, "sites": [["K", "2a", 0, 0, 0], ["Sb", "2a", 0, 0, 0.2829], ["Sb", "2b", 0.5, 0, 0.4338], ["Sb", "2b", 0.5, 0, 0.7803], ["O", "8f", 0.2623, 0.2375, 0.3587], ["Br", "2a", 0, 0, 0.6426], ["Br", "2b", 0.5, 0, 0.1307]]}}, "values": {"formation_energy_eV_per_atom": -1.399, "energy_above_hull_meV_per_atom": 54, "cohesive_energy_eV_per_atom": 3.65, "band_gap_eV": 2.17, "gap_is_direct": false, "least_direct_gap_eV": 2.64, "density_g_per_cm3": 5.32, "volume_Å3_per_atom": 19.6, "magnetic_order": "none", "formation_energy_with_spin_orbit_eV_per_atom": -1.386, "band_gap_with_spin_orbit_eV": 2.11, "least_direct_gap_with_spin_orbit_eV": 2.59, "dimensions_of_bonding": 3, "is_polar": true, "nearest_neighbours_Å": {"Sb–O": 2.1, "K–O": 2.75, "K–Br": 3.18}, "neighbours": {"K": "4 O at 2.75 Å and 4 Br (2 at 3.18 and 2 at 3.28 Å) [distorted KO₄Br₄ square antiprism]", "Sb1 and Sb3": "4 O at 2.17 to 2.19 Å, 4 Br at 3.31 to 3.45 Å and 2 Sb at 3.41 to 3.43 Å", "Sb2": "4 O at 2.10 Å [SbO₄, all to one side, with angles of 76 and 120°]", "O": "3 Sb (1 at 2.10, 1 at 2.17 and 1 at 2.19 Å) and 1 K at 2.75 Å", "Br1 and Br2": "2 K at 3.18 to 3.28 Å and 4 Sb at 3.31 to 3.45 Å"}, "shortest_distances_of_other_pairs_Å": {"K–Sb": 3.76}, "lowest_mixture_of_other_formulas": [{"formula": "Sb8O11Br2", "space_group": "P-1", "share_of_atoms": 0.525, "formation_energy_eV_per_atom": -1.343, "structure_is_from": "the Materials Project"}, {"formula": "Sb4O5Br2", "space_group": "P2_1/c", "share_of_atoms": 0.275, "formation_energy_eV_per_atom": -1.271, "structure_is_from": "the Materials Project"}, {"formula": "KBr", "space_group": "Fm-3m", "share_of_atoms": 0.2, "formation_energy_eV_per_atom": -1.988, "structure_is_from": "the Materials Project"}], "energy_above_that_mixture_meV_per_atom": 54}, "notes_on_the_results": {"notes": ["Through their 4 O and 4 Br, Sb1 and Sb3 each share faces with 4 Sb, edges with 2 Sb, and corners with 4 Sb. Through its 4 O, Sb2 shares edges with 4 Sb. That count leaves out K.", "No moments survive from a start with parallel spins.", "The band gap is indirect, from a point near k = (0.5, 0.34, 1) to the zone-boundary point k = (0, 0, 1). The least direct gap lies at Γ. Here k is in the reciprocal axes of the conventional cell."]}, "run_times": {"relaxation_and_ground_state": ["The learned potential PET-MAD, first guess at the structure, which DFT may not use (10 atoms): 11 s on 4 vCPUs (AMD EPYC).", "Our DFT code, r²SCAN single point, 3 runs (10 atoms): from 7 s (36 k-points) to 31 s (200 k-points) on 4 vCPUs (Intel Xeon), summing to 54 s.", "Our DFT code, r²SCAN relaxation (10 atoms, 75 k-points, 5 steps): 13 s on 4 vCPUs (Intel Xeon).", "Our DFT code, r²SCAN single point with band energies, 2 runs (10 atoms, 75 k-points): 11 s (bands at 22 k-points) and 15 s (bands at 63 k-points) on 4 vCPUs (Intel Xeon).", "Our DFT code, r²SCAN+SOC single point with band energies (10 atoms, 36 k-points, bands at 11 k-points): 7 s on 16 vCPUs (Intel Xeon).", "Together these used 8.8 vCPU-minutes."]}}